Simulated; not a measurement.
{"formula": "GaAlO3", "space_group": "Pna2_1", "property": "piezoelectric response", "method": {"name": "r²SCAN, from the Berry phases and stresses of strained cells, the Born charges and the vibrations at Γ, at 0 K", "program": "dft", "known_error": "In our tests of r²SCAN on three crystals like wurtzite, d₃₃ was 2 to 20% from the measured one, and a soft crystal's coefficients, or those whose electrons' and atoms' parts largely cancel, can be much further off."}, "notes": ["The coefficients are the independent ones of one domain, in Voigt's notation, with x along a and y in the plane of a and b. e is for a held strain, and d for a free crystal. Both change sign in the inverted crystal.", "The remaining notes are on the crystal's structure and ground state.", "The gap in r²SCAN is typically 20 to 30% too narrow, by our tests."], "values": {"largest_longitudinal_e_C_per_m2": 0.61, "largest_longitudinal_d_pC_per_N": 3.1, "largest_shear_d_pC_per_N": 6.3, "size_of_hydrostatic_d_pC_per_N": 0.9, "largest_longitudinal_g_mV_m_per_N": 25.8, "largest_thickness_coupling_k2_percent": 1.0, "largest_shear_thickness_coupling_k2_percent": 2.2, "largest_clamped_film_e31f_C_per_m2": 0.45, "largest_harvesting_figure_GPa": 1.6, "e_C_per_m2": {"e15": -0.42, "e24": -0.27, "e31": -0.09, "e32": 0.19, "e33": -0.61}, "d_pC_per_N": {"d15": -6.3, "d24": -2.9, "d31": -0.1, "d32": 1.7, "d33": -2.5}, "elastic_constants_GPa": {"C11": 355, "C12": 165, "C13": 135, "C22": 328, "C23": 138, "C33": 336, "C44": 92.2, "C55": 67.0, "C66": 114}}, "structure": {"cell": {"a": 4.931, "b": 8.504, "c": 9.164}, "sites": [["Ga", "4a", 0.1726, 0.032, 0], ["Ga", "4a", 0.19, 0.3516, 0.2147], ["Al", "4a", 0.171, 0.3457, 0.7979], ["Al", "4a", 0.1863, 0.6634, 0.9933], ["O", "4a", 0.0064, 0.173, 0.8577], ["O", "4a", 0.009, 0.4894, 0.3686], ["O", "4a", 0.0236, 0.824, 0.8801], ["O", "4a", 0.1439, 0.3354, 0.604], ["O", "4a", 0.1572, 0.6706, 0.629], ["O", "4a", 0.1568, 0.0072, 0.5977]], "relaxed_in": "r²SCAN", "starting_structure": "a calculated one from the Materials Project"}, "ground_state": {"method": "r²SCAN", "program": "dft", "energy_above_hull_meV_per_atom": 27, "magnetic_order": "none"}, "notes_on_the_results": {"notes": ["The longitudinal e is largest in size along c, at −0.61 C/m². Of that, +0.05 comes from the electrons with the atoms held, and −0.66 from the atoms' shifts.", "A plate's most nearly longitudinal thickness vibration has a coupling k² of up to 1.0%, with the plate's normal along (x, y, z) = (0.46, 0.00, 0.89). Along it, the static permittivity with the cell held is 13.5, and the stiffness against stretching is 315 GPa. A shear thickness vibration's k² is up to 2.2%, with the normal along a. Its motion is along (x, y, z) = (0.00, 0.00, 1.00), with an e of 0.42 C/m² in size and a stiffness at zero field of 67.0 GPa. The static permittivity along that normal is 13.2.", "In a film that its substrate holds in the plane, the transverse coefficient e₃₁,f, which is the charge on its faces for a stretch in the plane, is up to 0.45 C/m² in size, with the film's normal along (x, y, z) = (0.25, 0.00, 0.97). With that normal, e₃₁,f is +0.45 C/m² for a stretch along (x, y, z) = (0.00, 1.00, 0.00), against +0.20 for one across that. Of the +0.45, −0.01 comes from the electrons with the atoms held, and +0.46 from the atoms' shifts. The harvesting figure e₃₁,f²/ε is up to 1.6 GPa, with the normal along (x, y, z) = (0.26, 0.00, 0.96), where the film's relative permittivity is 13.7.", "In size, the largest longitudinal d is 3.1 pC/N, along (x, y, z) = (0.68, 0.00, 0.74). The largest voltage coefficient g of a plate with electrodes on its faces, which is d over the free crystal's permittivity, both along its normal, is 25.8 mV m/N, along (x, y, z) = (0.68, 0.00, 0.73). The largest shear coefficient of any cut is 6.3 pC/N in size, with the field along a, and the shear in a plane that contains the field. The hydrostatic coefficient, which is the polarisation that an equal pressure on all sides gives, is 0.9 pC/N in size. For a field along the polar axis, in whichever sense gives the larger result, the least of the three principal strain coefficients is −1.7 pC/N."]}, "run_times": {"this_property": ["r²SCAN DFPT Γ-point phonons, permittivity and Born charges with their ground state (40 atoms, 24 k-points, further k-points of its own for the field's response): 5.1 min on 4 vCPUs (AMD EPYC 9R45).", "r²SCAN single point with Berry-phase polarisation, 7 runs (40 atoms, 45 k-points): 2.0 to 9.4 min each on 4 vCPUs, summing to 27 min.", "Together these used 2.1 vCPU-hours."]}}